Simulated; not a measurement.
{"formula": "Ni7UO2(BO4)2(BO3)2", "space_group": "Pnnm", "property": "relaxed structure and formation energy", "method": {"name": "r²SCAN+U (U = 2.4 eV on Ni and 1 eV on uranium)", "program": "dft", "known_error": "On oxides and halides of Ce and uranium in our tests, it missed measured formation enthalpies by 0.04 eV per atom on average."}, "notes": ["A learned potential took the relaxation's first steps, and DFT finished it. No distortion of lower symmetry was looked for, except any that an order of spins or orbitals brings, so the crystal may be unstable against one.", "The values with spin–orbit coupling rest on a further run, with no atom moved and the spins started along c. All the others leave it out.", "The hull is built from a list of measured and predicted phases of these elements, in the same method. Most of those were relaxed by a learned potential and then loosely by DFT, which in a few left the potential's cell as it was.", "The energies of the metals with a U, and of O₂, F₂ and Cl₂, each have a shift that is fitted to measured formation enthalpies.", "A label such as Ni1 counts that element's sites, in the structure's order.", "Our list of phases has no other structure of this formula, so none was compared.", "Uranium has no stable isotope, so this crystal is radioactive.", "The formation energy isn't corrected for spin–orbit coupling.", "In our tests on oxides of divalent Mn or Ni, the gap in r²SCAN with a U was mostly too narrow, by up to 1.8 eV.", "With spin–orbit coupling a gap in r²SCAN+U is usually too narrow, so it needn't be nearer the real one than the gap without.", "r²SCAN+U can choose the wrong magnetic order, or give one to a crystal that really has none."], "caution": "Some of these results are doubtful; see the notes after them.", "structure": {"cell": {"a": 4.504, "b": 20.228, "c": 5.869}, "sites": [["Ni", "2a", 0, 0, 0], ["Ni", "4g", 0.4995, 0.2364, 0], ["Ni", "8h", 0.0035, 0.8706, 0.2514], ["U", "2c", 0, 0.5, 0], ["B", "4g", 0.0407, 0.3066, 0], ["B", "4g", 0.4312, 0.0879, 0], ["O", "4g", 0.2539, 0.914, 0], ["O", "4g", 0.2522, 0.6749, 0], ["O", "4g", 0.2794, 0.1522, 0], ["O", "4g", 0.29, 0.4308, 0], ["O", "8h", 0.2016, 0.2949, 0.1987], ["O", "8h", 0.2071, 0.5512, 0.2953]], "relaxed_in": "r²SCAN+U (U = 2.4 eV on Ni and 1 eV on uranium)", "before_relaxation": {"source": "a measured one from the Crystallography Open Database", "space_group": "Pnnm", "cell": {"a": 4.501, "b": 20.2, "c": 5.861}, "sites": [["Ni", "2a", 0, 0, 0], ["Ni", "4g", 0.4996, 0.2372, 0], ["Ni", "8h", 0.002, 0.8711, 0.2512], ["U", "2c", 0, 0.5, 0], ["B", "4g", 0.051, 0.3079, 0], ["B", "4g", 0.4472, 0.0874, 0], ["O", "4g", 0.2499, 0.9141, 0], ["O", "4g", 0.2545, 0.6765, 0], ["O", "4g", 0.2746, 0.1534, 0], ["O", "4g", 0.2856, 0.4296, 0], ["O", "8h", 0.2041, 0.295, 0.1981], ["O", "8h", 0.2154, 0.551, 0.2911]]}}, "values": {"formation_energy_eV_per_atom": -2.044, "energy_above_hull_meV_per_atom": 0, "band_gap_eV": 1.1, "gap_is_direct": false, "least_direct_gap_eV": 1.11, "density_g_per_cm3": 5.89, "volume_Å3_per_atom": 9.55, "magnetic_order": "antiferromagnetic", "kind_of_order_is_decided_in_this_method": true, "net_moment_μB_per_formula_unit": 0.0, "band_gap_with_spin_orbit_eV": 0.96, "dimensions_of_bonding": 3, "is_polar": false, "nearest_neighbours_Å": {"B–O": 1.37, "U–O": 1.92, "Ni–O": 1.97}, "neighbours": {"Ni1 and Ni2": "6 O at 1.97 to 2.14 Å [NiO₆ octahedron, angles 66 to 116°]", "Ni3": "6 O at 2.00 to 2.12 Å [NiO₆ octahedron, angles 71 to 110°]", "U": "6 O (2 at 1.92 and 4 at 2.22 Å, the nearest two 180° apart) [UO₆ octahedron, uneven bonds, angles 78 to 102°]", "B1": "3 O (1 at 1.37 and 2 at 1.39 Å)", "B2": "4 O (1 at 1.42, 1 at 1.47 and 2 at 1.54 Å)", "O1, O2, O3 and O5": "1 B at 1.37 to 1.47 Å and 3 Ni at 1.97 to 2.14 Å", "O4": "1 U at 1.92 Å and 2 Ni at 2.12 Å", "O6": "1 B at 1.54 Å, 2 Ni at 2.06 and 2.09 Å and 1 U at 2.22 Å"}, "shortest_distances_of_other_pairs_Å": {"Ni–Ni": 2.92, "Ni–U": 3.7}, "lowest_mixture_of_other_formulas": [{"formula": "Ni3(BO3)2", "space_group": "Pnnm", "share_of_atoms": 0.786, "formation_energy_eV_per_atom": -1.901, "structure_is_from": "the Materials Project"}, {"formula": "NiU3O10", "space_group": "P-1", "share_of_atoms": 0.167, "formation_energy_eV_per_atom": -2.898, "structure_is_from": "OQMD"}, {"formula": "NiO", "space_group": "Fm-3m", "share_of_atoms": 0.048, "formation_energy_eV_per_atom": -1.234, "structure_is_from": "the Materials Project"}], "energy_above_that_mixture_meV_per_atom": -9}, "measured": ["Measured at an unlisted temperature: a = 4.501 Å, b = 20.200 Å and c = 5.861 Å (Acta Crystallographica C 45, 981, 1989; COD 1001392). The relaxed volume is 0.3% larger. In the measured cell, the relaxed fractional coordinates put every atom within 0.08 Å of its measured place.", "Measured: volume 9.52 Å³/atom (diffraction)."], "notes_on_the_results": {"notes": ["Through its 6 O, Ni1 shares edges with 4 Ni and 2 B, and corners with 4 U and 2 B. Through its 6 O, Ni2 shares edges with 2 Ni and 1 B, and corners with 8 Ni (Ni–O–Ni 113 to 125°) and 4 B. Through its 6 O, Ni3 shares edges with 4 Ni and 1 B, and corners with 2 Ni (Ni–O–Ni 113 to 121°), 2 U and 3 B. Through its 6 O, U shares corners with 12 Ni and 4 B. Through its 3 O, B1 shares an edge with 1 Ni, and corners with 7 Ni. Through its 4 O, B2 shares edges with 3 Ni, and corners with 4 Ni and 2 U.", "The formation energy is relative to Ni's fitted energy, uranium's fitted energy, α-rhombohedral B and O₂'s fitted energy.", "The relaxed crystal is itself among the listed phases, one from the Materials Project, and the Materials Project or the COD lists a sample in its space group.", "Occupations of the d and f shells' natural orbitals, out of 1 for each spin, with U = 2.4 eV on Ni and 1 eV on uranium: Ni1, majority 1.00 × 3, 0.99 × 2 and minority 1.00 × 2, 0.99, 0.15 × 2; Ni2, majority 1.00 × 4, 0.99 and minority 1.00 × 2, 0.99, 0.14, 0.13; Ni3, majority 1.00 × 3, 0.99 × 2 and minority 1.00 × 2, 0.99, 0.15, 0.14; U, majority 0.45, 0.26, 0.24, 0.19, 0.15, 0.07, 0.01 and minority 0.40, 0.23, 0.21, 0.16, 0.10, 0.05, 0.01.", "The band gap is indirect, from the zone-boundary point k = (0.5, 0.5, 0.5) to the zone-boundary point k = (0.5, 0.5, 0). The least direct gap lies at the zone-boundary point k = (0.5, 0.5, 0.5). Here k is in the reciprocal axes of the conventional cell.", "Its band edges weren't searched for again with spin–orbit coupling, so its gap with that may be too wide."]}, "run_times": {"relaxation_and_ground_state": ["The learned potential PET-OMat, first guess at the structure, which DFT may not use (56 atoms): 14 s on 4 vCPUs (AMD EPYC).", "r²SCAN+U single point, 86 runs: from 44 s (56 atoms, 40 k-points, light settings) to 6.2 min (56 atoms, 100 k-points, spin-polarised) on 16 vCPUs, summing to 2.3 h.", "r²SCAN+U relaxation, 2 runs (56 atoms, spin-polarised): 2.3 min (40 k-points, 2 steps) and 3.9 min (18 k-points, 7 steps) on 16 vCPUs (AMD EPYC).", "r²SCAN+U single point with band energies, 3 runs (56 atoms, spin-polarised): from 76 s (18 k-points, bands at 12 k-points) to 4.5 min (100 k-points, bands at 54 k-points) on 16 vCPUs (AMD EPYC), summing to 9.3 min.", "r²SCAN+U+SOC single point with band energies (56 atoms, 18 k-points, bands at 12 k-points): 15 min on 16 vCPUs (AMD EPYC).", "Together these used 45 vCPU-hours."]}}